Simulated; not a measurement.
{"formula": "NaGa5I6", "space_group": "C2/m", "property": "electric field gradients and quadrupole couplings", "method": {"name": "r²SCAN+rVV10", "program": "dft", "known_error": "In our tests on 74 crystals, 83 quadrupole couplings of various elements lay typically 10% from the measured ones, and within 25% four times in five, though small ones can be far off."}, "notes": ["The gradients are for atoms at rest. Vzz is the tensor's principal value of largest size. A coupling is the size of eQVzz/h, for the isotope's tabulated quadrupole moment Q (Stone, IAEA, INDC(NDS)-0833, 2021). A site's number counts its element's sites in the structure's order.", "Spin–orbit coupling is left out, which can move the gradients at and beside I. In our tests it moved some heavy elements' by next to nothing, and Bi's in Bi₂Se₃ by over half.", "The remaining notes are on the crystal's structure and ground state.", "The gap of a halide in r²SCAN+rVV10 is typically 25 to 35% too narrow, by our tests."], "structure": {"cell": {"a": 7.952, "b": 13.765, "c": 7.955, "beta": 109.47}, "sites": [["Na", "2a", 0, 0, 0], ["Ga", "2d", 0, 0.5, 0.5], ["Ga", "4g", 0, 0.332, 0], ["Ga", "4h", 0, 0.1648, 0.5], ["I", "4i", 0.245, 0, 0.7508], ["I", "8j", 0.2457, 0.164, 0.2458]], "relaxed_in": "r²SCAN+rVV10", "starting_structure": "a calculated one from the Alexandria database"}, "values": {"sites": {"Na": {"Vzz_1e21_V_per_m2": 0.061, "asymmetry": 0.01, "isotope": "23Na", "quadrupole_coupling_size_MHz": 0.152, "highest_NQR_line_MHz": 0.076}, "Ga1": {"Vzz_1e21_V_per_m2": 1.09, "asymmetry": 0.14, "isotope": "69Ga", "quadrupole_coupling_size_MHz": 4.5, "highest_NQR_line_MHz": 2.26}, "Ga2": {"Vzz_1e21_V_per_m2": -0.096, "asymmetry": 0.38, "isotope": "69Ga", "quadrupole_coupling_size_MHz": 0.397, "highest_NQR_line_MHz": 0.203}, "Ga3": {"Vzz_1e21_V_per_m2": -0.48, "asymmetry": 0.11, "isotope": "69Ga", "quadrupole_coupling_size_MHz": 1.99, "highest_NQR_line_MHz": 0.998}, "I1": {"Vzz_1e21_V_per_m2": -6.29, "asymmetry": 0.04, "Vzz_axis": "along its bonds to Ga and Na", "isotope": "127I", "quadrupole_coupling_size_MHz": 105, "highest_NQR_line_MHz": 31.4}, "I2": {"Vzz_1e21_V_per_m2": -6.97, "asymmetry": 0.13, "Vzz_axis": "along its bonds to Ga and Na", "isotope": "127I", "quadrupole_coupling_size_MHz": 116, "highest_NQR_line_MHz": 34.7}}}, "ground_state": {"method": "r²SCAN+rVV10", "program": "dft", "energy_above_hull_meV_per_atom": 102, "magnetic_order": "none"}, "notes_on_the_results": {"notes": ["By Löwdin's projections, I1's p orbital along the axis of Vzz holds 1.80 electrons, and the two across it 1.70 each on average; I2's p orbital along the axis of Vzz holds 1.80 electrons, and the two across it 1.70 each on average. These counts move charge from anions to cations, so they compare only between sites with like neighbours, and to about 0.03 electron. In our tests an imbalance of under 0.2 electron followed the gradient poorly."]}, "run_times": {"this_property": ["r²SCAN+rVV10 single point with electric field gradients (12 atoms, 96 k-points): 13 s on 16 vCPUs (Intel Xeon).", "r²SCAN+rVV10 single point (12 atoms, 96 k-points): 23 s on 16 vCPUs (Intel Xeon).", "Together these used 9.6 vCPU-minutes."]}}